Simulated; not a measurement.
{"formula": "Cu2ZrTeSeS", "space_group": "C2/m", "property": "Seebeck coefficient against doping and temperature", "of": {"carriers": "electrons"}, "method": {"name": "Boltzmann equation at a constant relaxation time, on HSE06's bands with spin–orbit coupling, as our own script fitted them to its levels and r²SCAN's", "program": "The DFT code and BoltzTraP2 26.3.1", "known_error": "In our tests on 16 doped crystals with gaps under 1 eV in r²SCAN, it missed 66 measured coefficients by 20 μV/K in the median, and nine in ten by under 70. Our checks add no k-points between the lines that a note describes, so a value can occasionally be off by several times what they show, above all where many bands cross near an edge, as in a supercell."}, "notes": ["Each mass is that of one parabolic band with as many electrons and the same conductivity or Seebeck coefficient. Those are of the electrons alone, and count the undoped crystal's own among them.", "The values without an axis are for grains of all orientations side by side. In so low a symmetry the axes are the conductivity's principal ones, which are found anew at each doping and temperature.", "While one sign of carrier conducts, the coefficient depends on how the relaxation time changes with energy, and not on its length. The second set of values has scattering in proportion to the density of states, which in doped crystals missed measurements by more, nearly always falling short, and sometimes had the wrong sign.", "The highest power factor is sought among the dopings of 10¹⁷ to 10²¹ per cm³ that give the coefficient the carriers' own sign, and leave the Fermi level within 0.5 eV of the gap.", "Doping only moves the Fermi level in the static crystal's bands, which is crude at 10²¹ per cm³. Phonon drag and polarons are left out, and whether the crystal can be so doped or so heated isn't calculated.", "The remaining notes are on the crystal's structure and ground state.", "r²SCAN puts Cu's and Ag's filled d levels too high, so such a compound's gap is typically 0.6 to 1.1 eV too narrow, and can close."], "caution": "Some of these results are doubtful; see the notes after them.", "structure": {"cell": {"a": 19.474, "b": 3.951, "c": 7.251, "beta": 99.82}, "sites": [["Cu", "4i", 0.0435, 0, 0.1631], ["Cu", "4i", 0.289, 0, 0.5767], ["Zr", "4i", 0.3622, 0, 0.9545], ["Te", "4i", 0.2511, 0, 0.2196], ["Se", "4i", 0.4162, 0, 0.6553], ["S", "4i", 0.0787, 0, 0.869]], "relaxed_in": "r²SCAN", "starting_structure": "a calculated one from the Open Quantum Materials Database"}, "values": {"net_doping_per_cm3": [1e+18, 1e+19, 1e+20, 1e+21], "seebeck_coefficient_microvolt_per_K": {"300 K": [-487, -291, -119, -15], "600 K": [-565, -380, -192, -43], "900 K": [1, -401, -238, -79]}, "seebeck_coefficient_with_scattering_by_density_of_states_microvolt_per_K": {"300 K": [-444, -248, -80, -13], "600 K": [-496, -326, -139, -9], "900 K": [252, -302, -181, -20]}, "seebeck_coefficient_by_axis_microvolt_per_K": {"best conducting": {"300 K": [-486, -290, -118, -21], "600 K": [-566, -382, -196, -44], "900 K": [21, -402, -242, -73]}, "second": {"300 K": [-490, -294, -121, -6], "600 K": [-572, -376, -185, -40], "900 K": [260, -420, -229, -79]}, "third": {"300 K": [-490, -294, -120, 32], "600 K": [-541, -371, -179, -44], "900 K": [-477, -352, -233, -131]}}, "conductivity_over_relaxation_time_1e18_per_ohm_m_s": {"300 K": [0.038, 0.38, 3.6, 23], "600 K": [0.035, 0.35, 3.3, 21], "900 K": [0.099, 0.31, 2.9, 19]}, "conductivity_over_relaxation_time_by_axis_1e18_per_ohm_m_s": {"best conducting": {"300 K": [0.077, 0.76, 7.2, 54], "600 K": [0.071, 0.7, 6.7, 48], "900 K": [0.21, 0.64, 5.9, 41]}, "second": {"300 K": [0.026, 0.26, 2.6, 12], "600 K": [0.024, 0.24, 2.3, 12], "900 K": [0.05, 0.2, 1.9, 11]}, "third": {"300 K": [0.011, 0.11, 1.1, 3.8], "600 K": [0.011, 0.1, 0.98, 4.1], "900 K": [0.036, 0.091, 0.8, 4.8]}}, "undoped_seebeck_coefficient_microvolt_per_K": {"300 K": 551, "600 K": 298, "900 K": 216}, "undoped_seebeck_coefficient_with_scattering_by_density_of_states_microvolt_per_K": {"300 K": 905, "600 K": 498, "900 K": 365}, "undoped_seebeck_coefficient_by_axis_microvolt_per_K": {"best conducting": {"300 K": 608, "600 K": 331, "900 K": 231}, "second": {"300 K": 923, "600 K": 519, "900 K": 396}, "third": {"300 K": -750, "600 K": -514, "900 K": -393}}, "undoped_conductivity_over_relaxation_time_1e18_per_ohm_m_s": {"300 K": 3e-06, "600 K": 0.0068, "900 K": 0.11}, "undoped_conductivity_over_relaxation_time_by_axis_1e18_per_ohm_m_s": {"best conducting": {"300 K": 6.5e-06, "600 K": 0.015, "900 K": 0.24}, "second": {"300 K": 1.7e-06, "600 K": 0.004, "900 K": 0.066}, "third": {"300 K": 7.8e-07, "600 K": 0.0017, "900 K": 0.026}}, "undoped_carriers_of_each_sign_per_cm3": {"300 K": 23000000000000.0, "600 K": 5.6e+16, "900 K": 1e+18}, "fermi_level_above_the_conduction_band_bottom_eV": {"300 K": [-0.08, -0.02, 0.07, 0.3], "600 K": [-0.22, -0.1, 0.04, 0.29], "900 K": [-0.35, -0.21, -0.01, 0.26]}, "conductivity_mass_in_electron_masses": {"300 K": [0.74, 0.74, 0.77, 1.2], "600 K": [0.81, 0.81, 0.84, 1.3], "900 K": [0.94, 0.94, 0.98, 1.5]}, "seebeck_mass_in_electron_masses": {"300 K": [0.95, 0.95, 0.96, 0.51], "600 K": [0.96, 0.96, 0.96, 0.73], "900 K": [null, 0.96, 0.95, 0.91]}, "highest_power_factor_over_relaxation_time_1e10_W_per_m_K2_s": {"300 K": 5.2, "600 K": 13, "900 K": 19}, "doping_at_that_power_factor_per_cm3": {"300 K": 8e+19, "600 K": 2e+20, "900 K": 3e+20}, "seebeck_coefficient_at_that_power_factor_microvolt_per_K": {"300 K": -131, "600 K": -152, "900 K": -167}, "gap_of_these_bands_eV": 0.7}, "ground_state": {"method": "r²SCAN", "program": "dft", "energy_above_hull_meV_per_atom": 33, "magnetic_order": "none"}, "notes_on_the_results": {"notes": ["The bands are r²SCAN's, corrected by a fit to HSE06's own levels at 36 k-points. Near the edges the fit misses a point that is left out of it by about 3 meV, on average.", "The bands have a gap of 0.70 eV, against a gap of 0.29 eV in r²SCAN with spin–orbit coupling. HSE06 was made self-consistent on a thin k-mesh, which can widen a narrow gap by about 0.05 eV.", "Within 0.3 eV of their bottom, the conduction bands have minima at the zone-boundary point k = (0, 0, 0.5) (one valley). Here k is in the reciprocal axes of the conventional cell. Valleys with a barrier of under 15 meV between them count as one. Where two bands cross, the interpolation can make the crossing look like a valley.", "The sums count the calculated bands' states within 1.2 eV of the band edges, with BoltzTraP2's limit on the Fermi function's argument (fd._FD_XMAX) set to 60. For the second set, our script finds the mean squared velocity at each energy in bins of 0.005 meV, on up to eight randomly shifted k-meshes.", "BoltzTraP2 interpolated the bands from 2,634 k-points that symmetry leaves distinct, and misses further points near the edges by about 1 meV. The crystal's lattice planes lie up to 9.6 Å apart, so each k-point near a band edge was put on a line of 16 across the zone, at right angles to those planes. As a check, the sums were repeated with lines of half as many, and with a Fourier series that is smoother from one line to the next, each time with other random shifts. That changes the given tables of Seebeck coefficients and conductivities by 5% or less, with a coefficient's size taken as at least 86 μV/K and at most 500. A Seebeck mass is also null where the coefficient is under 10 μV/K in size.", "The undoped crystal's own electrons and holes change the coefficient by 10 μV/K or more up to 10¹⁸ per cm³ at 600 K and up to 10¹⁹ at 900 K, and the second set's often at heavier doping and lower temperature too. Those values, of which some even have their sign reversed, hang on the gap, and on giving electrons and holes the same relaxation time.", "The undoped values hang on the gap, and the coefficient above all on the assumption that electrons and holes have the same relaxation time. At 300 and 600 K they hold only for a perfect crystal, since a real one's defects can outnumber so few carriers."]}, "run_times": {"this_property": ["r²SCAN+SOC single point with band energies, 12 runs (12 atoms, 80 k-points): from 16 s (bands at 6 k-points) to 57 s (bands at 48 k-points) on 16 vCPUs, summing to 7.5 min.", "Gaussian-process model of a hybrid's correction to the bands, 3 runs: 2 s each on 4 vCPUs (AMD EPYC), summing to 6 s.", "HSE06+SOC single point with band energies, 3 runs (12 atoms, 15 k-points, light settings): from 52 s (bands at 9 k-points) to 2.7 min (bands at 12 k-points) on 32 vCPUs, summing to 4.5 min.", "r²SCAN+SOC single point with band energies, 24 runs (12 atoms, 80 k-points): from 53 s to 3.7 min (both of those: bands at 87 k-points) on 16 vCPUs (Intel Xeon), summing to 40 min.", "BoltzTraP2, band interpolation and Boltzmann transport (12 atoms, 8 bands, 2,634 irreducible k-points): 1.8 min on 16 vCPUs (Intel Xeon).", "BoltzTraP2, band interpolation and Boltzmann transport, 2 runs (12 atoms, 8 bands): 45 s (1,328 irreducible k-points) and 78 s (2,634 irreducible k-points) on 4 vCPUs.", "BoltzTraP2, band interpolation and search for valleys (12 atoms, 8 bands, 551 irreducible k-points): 14 s on 4 vCPUs (Intel Xeon).", "Together these used 16 vCPU-hours."]}}